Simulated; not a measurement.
{"formula": "Ba3SnO4", "space_group": "Pmn2_1", "property": "Seebeck coefficient against doping and temperature", "of": {"carriers": "electrons"}, "method": {"name": "Boltzmann equation at a constant relaxation time, on HSE06's bands with spin–orbit coupling, as our own script fitted them to its levels and r²SCAN's", "program": "The DFT code and BoltzTraP2 26.3.1", "known_error": "In our only tests with gaps over 1 eV in r²SCAN, on three oxides and TiCoSb, whose gaps reach 2.2 eV, it fell short of all 14 measured coefficients, typically by a third. Our checks add no k-points between the lines that a note describes, so a value can occasionally be off by several times what they show, above all where many bands cross near an edge, as in a supercell."}, "notes": ["Each mass is that of one parabolic band with as many electrons and the same conductivity or Seebeck coefficient.", "The values without an axis are for grains of all orientations side by side.", "While one sign of carrier conducts, the coefficient depends on how the relaxation time changes with energy, and not on its length. The second set of values has scattering in proportion to the density of states, which in doped crystals missed measurements by more, nearly always falling short, and sometimes had the wrong sign.", "Doping only moves the Fermi level in the static crystal's bands, which is crude at 10²¹ per cm³. Phonon drag and polarons are left out, and whether the crystal can be so doped or so heated isn't calculated.", "The remaining notes are on the crystal's structure and ground state.", "The gap in r²SCAN is typically 20 to 30% too narrow, by our tests."], "caution": "The crystal's structure or ground state is in some doubt; see the notes after the results.", "values": {"net_doping_per_cm3": [1e+18, 1e+19, 1e+20, 1e+21], "seebeck_coefficient_microvolt_per_K": {"300 K": [-549, -352, -175, -60], "600 K": [-662, -465, -273, -109], "900 K": [-719, -521, -325, -144]}, "seebeck_coefficient_with_scattering_by_density_of_states_microvolt_per_K": {"300 K": [-495, -297, -110, -37], "600 K": [-585, -388, -198, -64], "900 K": [-645, -447, -254, -89]}, "seebeck_coefficient_by_axis_microvolt_per_K": {"a": {"300 K": [-530, -332, -151, -40], "600 K": [-624, -426, -234, -74], "900 K": [-674, -476, -280, -100]}, "b": {"300 K": [-583, -386, -207, -69], "600 K": [-696, -498, -303, -122], "900 K": [-745, -546, -349, -157]}, "c": {"300 K": [-551, -354, -179, -64], "600 K": [-670, -473, -281, -116], "900 K": [-729, -531, -335, -153]}}, "conductivity_over_relaxation_time_1e18_per_ohm_m_s": {"300 K": [0.024, 0.24, 2.5, 26], "600 K": [0.025, 0.25, 2.5, 25], "900 K": [0.024, 0.24, 2.4, 23]}, "conductivity_over_relaxation_time_by_axis_1e18_per_ohm_m_s": {"a": {"300 K": [0.031, 0.31, 2.9, 19], "600 K": [0.025, 0.25, 2.4, 17], "900 K": [0.02, 0.2, 1.9, 14]}, "b": {"300 K": [0.016, 0.16, 1.9, 29], "600 K": [0.022, 0.22, 2.4, 28], "900 K": [0.025, 0.25, 2.5, 27]}, "c": {"300 K": [0.025, 0.25, 2.5, 29], "600 K": [0.027, 0.27, 2.7, 28], "900 K": [0.027, 0.27, 2.7, 27]}}, "fermi_level_above_the_conduction_band_bottom_eV": {"300 K": [-0.1, -0.04, 0.04, 0.2], "600 K": [-0.26, -0.14, -0.01, 0.19], "900 K": [-0.44, -0.26, -0.08, 0.16]}, "conductivity_mass_in_electron_masses": {"300 K": [1.2, 1.2, 1.1, 1.1], "600 K": [1.1, 1.1, 1.1, 1.1], "900 K": [1.2, 1.2, 1.2, 1.2]}, "seebeck_mass_in_electron_masses": {"300 K": [1.5, 1.5, 1.7, 2.0], "600 K": [1.9, 1.9, 1.9, 2.0], "900 K": [1.9, 1.9, 1.9, 1.9]}, "highest_power_factor_over_relaxation_time_1e10_W_per_m_K2_s": {"300 K": 11, "600 K": 30, "900 K": 47}, "doping_at_that_power_factor_per_cm3": {"300 K": 5e+20, "600 K": 7e+20, "900 K": 8e+20}, "seebeck_coefficient_at_that_power_factor_microvolt_per_K": {"300 K": -95, "600 K": -136, "900 K": -158}, "with_a_coefficient_of_at_least_100_microvolt_per_K": {"highest_power_factor_over_relaxation_time_1e10_W_per_m_K2_s": {"300 K": 11}, "doping_at_that_power_factor_per_cm3": {"300 K": 4e+20}, "seebeck_coefficient_at_that_power_factor_microvolt_per_K": {"300 K": -101}}, "gap_of_these_bands_eV": 2.89}, "structure": {"cell": {"a": 10.451, "b": 5.561, "c": 5.574}, "sites": [["Ba", "2a", 0, 0.2431, 0], ["Ba", "4b", 0.2506, 0.7486, 0.0081], ["Sn", "2a", 0, 0.7514, 0.5087], ["O", "2a", 0, 0.1163, 0.4806], ["O", "2a", 0, 0.7357, 0.8742], ["O", "4b", 0.2491, 0.2394, 0.022]], "relaxed_in": "r²SCAN", "starting_structure": "a calculated one from the Alexandria database"}, "ground_state": {"method": "r²SCAN", "program": "dft", "energy_above_hull_meV_per_atom": 74, "magnetic_order": "none"}, "notes_on_the_results": {"notes": ["The bands are r²SCAN's, corrected by a fit to HSE06's own levels at 38 k-points. Near the edges the fit misses a point that is left out of it by about 4 meV, on average.", "The bands have a gap of 2.89 eV, against a gap of 2.31 eV in r²SCAN with spin–orbit coupling.", "Within 0.3 eV of their bottom, the conduction bands have minima at Γ (one valley), at Γ (one valley, shared by 2 bands, 0.08 eV higher) and at a point near k = (0.28, 0, 0) (2 valleys, 0.24 eV higher). Here k is in the reciprocal axes of the conventional cell. Valleys with a barrier of under 15 meV between them count as one. Where two bands cross, the interpolation can make the crossing look like a valley.", "The sums count the calculated bands' states within 1.2 eV of the band edges, with BoltzTraP2's limit on the Fermi function's argument (fd._FD_XMAX) set to 60. For the second set, our script finds the mean squared velocity at each energy in bins of 0.005 meV, on up to eight randomly shifted k-meshes.", "BoltzTraP2 interpolated the bands from 334 k-points that symmetry leaves distinct, and misses further points near the edges by about 1 meV. The crystal's lattice planes lie up to 10.5 Å apart, so each k-point near a band edge was put on a line of 12 across the zone, at right angles to those planes. As a check, the sums were repeated with lines of half as many, and with a Fourier series that is smoother from one line to the next, each time with other random shifts. That changes the given tables of Seebeck coefficients and conductivities by 4% or less, with a coefficient's size taken as at least 86 μV/K and at most 500.", "The highest power factor is sought among the dopings of 10¹⁷ to 10²¹ per cm³ that give the coefficient the carriers' own sign, and leave the Fermi level within 0.5 eV of the gap. At 300 K its coefficient is under 100 μV/K in size, so the carriers' own conduction of heat would leave a poor thermoelectric.", "The remaining notes are on the crystal's structure and ground state.", "The crystal's relaxation moved far from the starting structure."]}, "run_times": {"this_property": ["r²SCAN+SOC single point with band energies, 7 runs (16 atoms, 36 k-points): from 13 s (bands at 8 k-points) to 53 s (bands at 66 k-points) on 16 vCPUs (AMD EPYC), summing to 3.1 min.", "Gaussian-process model of a hybrid's correction to the bands, 3 runs: 1 to 2 s each on 4 vCPUs (Intel Xeon), summing to 5 s.", "HSE06+SOC single point with band energies, 3 runs (16 atoms, 18 k-points, light settings): from 79 s (bands at 9 k-points) to 2.2 min (bands at 12 k-points) on 32 vCPUs, summing to 5.4 min.", "r²SCAN+SOC single point with band energies, 2 runs (16 atoms, 36 k-points, bands at 105 k-points): 2.1 to 2.9 min each on 16 vCPUs (Intel Xeon).", "BoltzTraP2, band interpolation and Boltzmann transport, 3 runs (16 atoms, 16 bands): from 12 s to 15 s (both of those: 334 irreducible k-points) on 4 vCPUs (AMD EPYC), summing to 41 s.", "BoltzTraP2, band interpolation and search for valleys (16 atoms, 16 bands, 130 irreducible k-points): 3 s on 4 vCPUs (AMD EPYC).", "Together these used 5.1 vCPU-hours."]}}